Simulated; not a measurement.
{"formula": "PbSe3", "space_group": "Pnma", "property": "band gap", "method": {"name": "HSE06, without phonons or spin–orbit coupling, but for the values that name the coupling", "program": "dft", "known_error": "In our tests on 27 semiconductors to which it gave under 1 eV, HSE06 missed the measured gap by 0.2 eV on average."}, "notes": ["HSE06's band edges were sought on its k-mesh, at points where the ground state's bands lie at or near their edges, and where its own levels pointed to a narrower gap. So a place that symmetry doesn't fix is usually taken from those bands, and is only rough.", "The change that spin–orbit coupling makes to the gap is from HSE06 made self-consistent with it.", "In our tests on 16 gaps under 4 eV, HSE06 with the coupling was 0.2 eV narrower than measured on average, and it can be 1 eV narrower in an ionic crystal.", "Coordinates of k are in the reciprocal axes of the conventional cell."], "caution": "Some of these results are doubtful; see the notes after them.", "structure": {"cell": {"a": 8.444, "b": 7.601, "c": 7.096}, "sites": [["Pb", "4c", 0.1224, 0.25, 0.0967], ["Se", "4c", 0.0488, 0.25, 0.5653], ["Se", "8d", 0.1367, 0.4931, 0.751]], "relaxed_in": "r²SCAN+rVV10", "starting_structure": "a calculated one from the Alexandria database"}, "values": {"band_gap_eV": 0.33, "gap_type": "indirect", "valence_top_at": "Γ", "conduction_bottom_at": "near k = (0.19, 0, 0.22)", "least_direct_gap_eV": 0.53, "least_direct_gap_at": "Γ", "band_gap_with_spin_orbit_eV": 0.22, "least_direct_gap_with_spin_orbit_eV": 0.31}, "ground_state": {"method": "r²SCAN+rVV10", "program": "dft", "energy_above_hull_meV_per_atom": 99, "band_gap_eV": 0.0, "band_gap_with_spin_orbit_eV": 0.0, "magnetic_order": "none"}, "notes_on_the_results": {"notes": ["At their nearest, the two edges' k-points lie 0.24 Å⁻¹ apart.", "In so narrow a gap the coupling may have inverted the bands, which this calculation doesn't check.", "The remaining notes are on the crystal's structure and ground state.", "The ground state's bands, in r²SCAN+rVV10, touch or overlap only slightly, and that functional can close a real gap.", "Spin–orbit coupling takes the ground state's density of states at the Fermi level from 0.01 to 0.06 per eV per atom."]}, "run_times": {"this_property": ["HSE06 single point with band energies, 6 runs (16 atoms): from 19 s (8 k-points, bands at 4 k-points) to 47 s (36 k-points, bands at 4 k-points) on 16 vCPUs (AMD EPYC), summing to 3.4 min.", "HSE06+SOC single point with band energies, 3 runs (16 atoms, 3×3×3 k-mesh): from 9.4 min (bands at 1 k-point) to 21 min (bands at 7 k-points) on 8 vCPUs (AMD EPYC), summing to 47 min.", "Together these used 7.2 vCPU-hours."]}}